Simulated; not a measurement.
{"formula": "Sc4SiS2", "space_group": "Cmcm", "property": "surface energy and work function", "of": {"face": "(0 0 1)", "termination": "half a plane of ScSi, with Sc at 1.54 Å beneath it as cut"}, "method": {"name": "r²SCAN on a slab", "program": "dft", "known_error": "In our r²SCAN tests, work functions were 0.2 eV too low on average and up to 0.7 (37 faces of 16 crystals), and five elements' mean surface energies within 21% of measurement; compounds' are untested."}, "notes": ["The surface stress is rough: in our test on one face of a metal, it went from 0.8 to 1.9 N/m with the mesh and the thickness.", "The cut leaves half of one plane on each side, and a face that ends in a whole plane can have very different values.", "The cut breaks 27.0 Sc–Sc (3.07 to 3.69 Å), 13.5 Sc–Si (2.80 to 3.30 Å) and 4.5 Sc–S (2.50 Å) bonds per nm², for the two new faces together.", "The slab is bare and stoichiometric. A learned potential (PET-OMat) chose its cut and starting positions, from which r²SCAN relaxed it. A reconstruction may have been missed, and no other thickness was tried."], "structure": {"cell": {"a": 3.715, "b": 11.956, "c": 12.155}, "sites": [["Sc", "4a", 0, 0, 0], ["Sc", "4c", 0, 0.4469, 0.25], ["Sc", "8f", 0, 0.2728, 0.6237], ["Si", "4c", 0, 0.108, 0.25], ["S", "8f", 0, 0.3643, 0.0608]], "relaxed_in": "r²SCAN", "starting_structure": "a calculated one from the Alexandria database", "slab": {"atoms": 28, "thickness_A": 12.2, "surface_cell": {"a": 3.71, "b": 11.96, "gamma": 90.0}}}, "values": {"surface_energy_J_per_m2": 1.31, "work_function_eV": 3.57, "tensile_surface_stress_averaged_over_directions_N_per_m": 0.6, "outer_atoms_move_out_from_slab_middle_A": {"Si": -0.45, "Sc": -0.03}}, "ground_state": {"method": "r²SCAN", "program": "dft", "energy_above_hull_meV_per_atom": 35, "magnetic_order": "none"}, "notes_on_the_results": {"notes": ["Another cut of this face gives 1.39 J/m², as the mean of its two sides.", "Another cut of this face gives 1.21 J/m²."]}, "run_times": {"this_property": ["The learned potential PET-OMat, first guess at the structure, which DFT may not use (14 atoms): 10 s on 4 vCPUs (AMD EPYC).", "The learned potential PET-OMat, screening and relaxations of candidate slabs, 3 runs (at most 112 atoms): from 42 s (1 face) to 5.7 min (14 faces) on 16 vCPUs, summing to 7.4 min.", "r²SCAN relaxation in a fixed cell (56 atoms, 15 k-points, cell with vacuum, 6 steps): 51 s on 16 vCPUs (AMD EPYC).", "r²SCAN single point, 2 runs: 20 s (14 atoms, 840 k-points) and 56 s (56 atoms, 35 k-points, cell with vacuum) on 16 vCPUs (AMD EPYC).", "r²SCAN relaxation in a fixed cell, 4 runs (cell with vacuum): from 38 s (14 atoms, 60 k-points, 5 steps) to 2.4 min (84 atoms, 12 k-points, 5 steps) on 16 vCPUs (Intel Xeon), summing to 5.9 min.", "r²SCAN single point, 7 runs: from 21 s (28 atoms, 75 k-points, cell with vacuum) to 66 s (28 atoms, 450 k-points) on 16 vCPUs, summing to 5.4 min.", "Together these used 5.5 vCPU-hours.", "These runs were for 5 cuts of its faces together."]}}